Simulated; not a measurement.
{"formula": "Na2HgPdF6", "space_group": "P1", "property": "Bader charges", "method": {"name": "r²SCAN, with Bader's analysis of the density", "program": "our DFT code", "known_error": "In our tests on over 100 crystals, our DFT code's and VASP's mean charges of an element differed by 0.01 e in the median, and by about 0.3 e at most, in perchlorates, where our DFT code's match a calculation with all the electrons."}, "notes": ["A Bader charge is not an oxidation state: in a salt it's usually smaller, and in an alloy it also counts how the atoms share the space.", "Our own script averages the atoms' charges, and gives any maximum of the density on a bond between two like atoms of a non-metal or metalloid to those atoms.", "The values leave out spin–orbit coupling.", "The remaining notes are on the crystal's structure and ground state.", "In our tests on compounds of Rh, Ir, Pd, Pt or Au with oxygen or a halogen, the gap in r²SCAN was typically 30 to 50% narrower than HSE06's, which may itself be too wide."], "caution": "The crystal's structure or ground state is in some doubt; see the notes after the results.", "values": {"mean_charges_e": {"Na": 0.91, "Hg": 1.3, "Pd": 1.11, "F": -0.71}, "mean_basin_volumes_Å3": {"Na": 8.7, "Hg": 18.5, "Pd": 18.2, "F": 14.9}}, "structure": {"cell": {"a": 3.889, "b": 6.712, "c": 6.786, "alpha": 58.03, "beta": 74.56, "gamma": 81.89}, "sites": [["Na", "1a", 0, 0, 0], ["Na", "1a", 0.3791, 0.4335, 0.0823], ["Hg", "1a", 0.7613, -0.0234, 0.5673], ["Pd", "1a", 0.2555, 0.4845, 0.5981], ["F", "1a", 0.2235, 0.2506, 0.5075], ["F", "1a", 0.2711, 0.7047, 0.7047], ["F", "1a", 0.5076, 0.2492, 0.8442], ["F", "1a", 0.6199, 0.7973, 0.9426], ["F", "1a", 0.8719, 0.2134, 0.1977], ["F", "1a", 0.9803, 0.7219, 0.3719]], "relaxed_in": "r²SCAN", "starting_structure": "a calculated one from the Alexandria database"}, "ground_state": {"method": "r²SCAN", "program": "our DFT code", "energy_above_hull_meV_per_atom": 47, "magnetic_order": "none"}, "notes_on_the_results": {"notes": ["The remaining notes are on the crystal's structure and ground state.", "The crystal's relaxation moved far from the starting structure."]}, "run_times": {"this_property": ["Our DFT code, r²SCAN single point with Bader charges (10 atoms, 300 k-points): 17 s on 16 vCPUs (Intel Xeon)."]}}